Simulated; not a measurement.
{"material": "amorphous La₂O₃", "defect": "In in place of La", "method": "These results are calculated by density functional theory, in the hybrid HSE06 unless a key names another functional. The film is modelled by 6 periodic cells, with no surface, which were chosen from 9 for a low energy and a wide gap. First the learned potential PET-MAD-S 1.6 quenched them from the melt at about 400 K/ps, with springs to keep hot anions from pairing. r²SCAN then aged each by keeping whichever of over 100 local disturbances lowered it, and r²SCAN+rVV10 relaxed it to zero stress. Plain r²SCAN then relaxed its atoms once more. Each site is a random La atom of a cell. The film only relaxes about the defect, and isn't melted or annealed with it, so an impurity that was there during growth may be bonded otherwise. Our plane-wave PAW DFT code relaxed each charge at fixed volume and spin, first in r²SCAN (500 eV) from distorted starts and from the neighbouring charges' structures, and then in HSE06 (450 eV) from the best of those, at Γ. Spin–orbit coupling and zero-point motion are left out. Charged cells have Kumagai and Oba's correction, and vertical levels that of Gake et al., both in our own code, with the film's dielectric constants from perturbation theory in r²SCAN, at Γ in one to three of its cells.", "known_error": "In our tests, mostly on vacancies, H and main-group guests in oxides and nitrides, a site's thermodynamic level in HSE06 moved by 0.05 eV in VASP at the same structures (root mean square), by 0.2 in a cell four times as large, and by 0.2 with 60% more starts, which moved a mean of six sites by 0.1. Most hardly moved, and a few by 1 eV or more. Those starts moved HSE06's vertical levels by 0.4 eV, and formation energies in both HSE06 and r²SCAN by 0.2, apart from two sites in Si₃N₄. Where we compared them, HSE06's gaps of such cells lay from about 1.5 eV under measured ones (SiO₂ and AlN) to about 1 over (Nb₂O₅), so whether a level near an edge is in a real film's gap isn't settled.", "check_against_measurements": "In HSE06, eleven vertical levels in amorphous oxides were 0.9 eV from measured absorption, photoemission and detrapping energies (root mean square), which misses our bar of 0.6, though an absorption also has the attraction that these leave out. The error in a change was 1.2 eV, against 2.1 for predicting none. HSE06's thermodynamic levels in two silicate glasses failed against redox potentials in melts: under 80% of pairs were in order, and changes were worse than predicting none. A melt compensates each charge and these cells don't, and the errors follow the defect's charge, by about 1 eV for each unit.", "definitions": "A level is the Fermi level at which two relaxed charges are equal in energy, whatever barrier lies between them. A vertical level keeps the atoms of its first charge, and has no attraction between electron and hole. Each method's edges are its own highest filled and lowest empty levels of the same cell with nothing added. They can be tail states, and they and the film's own traps can lie on the miscoordinated atoms that a fast quench leaves. U is the level at which a charge gains an electron less that at which it loses one. It is given only at sites where every carrier is on or beside the defect, and the spin on the In changes in both steps with no bond between anions made or broken, so its mean needn't be the difference of the mean levels. A carrier counts as spread if under about half of it lies in a sphere of 15 atoms' volume. So small a cell can't hold a shallow, hydrogen-like state. A state with no unpaired electron is spin-restricted. Each method has its own state of each charge, which is the lowest that it found, except that one with a spread carrier has to be 0.7 eV lower to count, and one with a carrier trapped elsewhere 0.5 eV. Charges that weren't tried can be lower, as the film itself can trap further carriers. A bond is any contact within 0.45 Å of the covalent radii's sum that no third atom bridges at over 80°. Formation energies have the Fermi level at the method's own valence edge, and exchange atoms with tetragonal In and double hcp La. They leave out what the glass itself gained, where undoing the defect shows a gain. If the In held all the change, its formal valence would be the charge plus 3. An atom's spin or share is that in its Voronoi cell.", "charges_tried": ["+1", "0", "−1", "−2"], "site": "1 of 6", "caution": "Some of these results are doubtful; see the notes after them.", "place_angstrom": [10.48, 9.98, 0.78], "bonds_of_the_La_that_was_there_in_r2scan": "O at 2.33, O at 2.37, O at 2.37, O at 2.45, O at 2.52, O at 2.57 Å", "the_host_cells_atoms_by_number_of_bonds_in_r2scan": {"La": {"5": 2, "6": 22, "7": 17, "8": 1}, "O": {"3": 2, "4": 44, "5": 15, "6": 2}}, "structure_before_relaxing_made_from_the_r2scan_host": {"lattice_angstrom": [[12.027, 0.23, 0.23], [0.225, 12.414, -0.317], [0.245, -0.328, 12.133]], "positions_angstrom": {"La1": [8.21, 11.82, 6.51], "La2": [6.06, 0.1, 10.28], "La3": [2.31, 11.12, 9.7], "La4": [4.23, 10.18, 3.52], "La5": [5.82, 3.58, 11.82], "La6": [10.24, 11.91, 10.28], "La7": [8.06, 4.83, 2.61], "La8": [2.68, 5.59, 10.48], "La9": [1.64, 2.22, 10.28], "La10": [10.46, 7.85, 5.32], "La11": [8.44, 8.94, 8.68], "La12": [3.69, 0.41, 1.14], "La13": [8.68, 6.9, 11.78], "La14": [6.08, 7.59, 5.55], "La15": [1.89, 1.33, 4.78], "La16": [4.69, 2.47, 7.89], "La17": [1.86, 6.72, 3.96], "La18": [10.92, 2.04, 8.06], "La19": [7.89, 3.05, 5.91], "La20": [12.02, 8.44, 9.94], "La21": [5.65, 0.74, 4.33], "La22": [10.21, 0.74, 4.25], "La23": [6.44, 10.21, 0.36], "La24": [6.69, 5.4, 8.74], "La25": [4.8, 11.11, 6.89], "La26": [12.77, 10.44, 3.64], "La27": [10.15, 3.08, 11.61], "La28": [5.02, 7.0, 1.94], "La29": [11.16, 4.2, 4.68], "La30": [8.05, 9.98, 3.64], "La31": [2.45, 8.18, 7.1], "La32": [12.13, 0.87, 1.32], "La33": [2.09, 3.74, 1.67], "La34": [11.43, 6.48, 1.63], "La35": [10.75, 5.68, 8.29], "La36": [7.64, 1.15, 1.41], "La37": [1.79, 4.49, 6.97], "La38": [4.96, 8.41, 9.93], "La39": [-0.36, 10.62, 6.63], "La40": [4.68, 4.27, 4.52], "La41": [2.13, 8.89, 0.52], "O42": [6.67, 15.31, 3.55], "O43": [10.18, 0.83, 12.66], "O44": [6.18, 3.08, 9.66], "O45": [8.02, 11.68, 11.45], "O46": [12.71, 5.19, 3.24], "O47": [3.74, 9.72, 8.36], "O48": [10.08, 10.51, 5.04], "O49": [8.19, 8.41, 5.53], "O50": [3.61, -0.27, 5.23], "O51": [4.93, 5.98, 10.16], "O52": [11.24, 11.61, 2.31], "O53": [4.13, 9.05, 5.65], "O54": [0.99, 9.72, 8.24], "O55": [7.79, 3.27, 0.75], "O56": [0.81, 8.76, 5.38], "O57": [8.37, 9.17, 1.33], "O58": [9.26, 3.05, 3.93], "O59": [9.66, 4.15, 6.99], "O60": [2.84, 3.67, 8.86], "O61": [6.36, 1.2, 6.61], "O62": [0.34, 0.31, 9.21], "O63": [3.15, 6.08, 5.79], "O64": [12.26, -0.14, 5.5], "O65": [0.18, 1.83, 3.12], "O66": [6.65, 5.93, 0.74], "O67": [6.82, 10.91, 8.23], "O68": [5.76, 1.3, 12.34], "O69": [12.46, 2.97, 6.36], "O70": [11.65, 3.73, 9.54], "O71": [9.92, 6.11, 3.69], "O72": [10.47, 8.05, 7.76], "O73": [12.19, 3.25, 0.33], "O74": [6.25, 5.93, 3.83], "O75": [5.4, -0.7, 2.39], "O76": [9.75, 11.13, 8.1], "O77": [3.37, 2.08, 2.91], "O78": [2.57, 8.07, 10.4], "O79": [2.37, 11.26, 1.96], "O80": [3.37, 2.91, 5.96], "O81": [1.17, 6.3, 8.57], "O82": [11.95, 6.03, 6.03], "O83": [6.0, 8.74, 3.21], "O84": [3.52, 5.35, 2.78], "O85": [7.18, 8.46, 10.69], "O86": [1.92, 6.2, 12.65], "O87": [3.96, 0.41, 8.9], "O88": [8.23, 12.45, 3.33], "O89": [9.57, 5.42, 0.74], "O90": [2.79, 8.46, 2.81], "O91": [9.47, 1.61, 9.86], "O92": [2.41, 12.83, 11.41], "O93": [6.44, 10.93, 5.06], "O94": [6.06, 4.38, 6.74], "O95": [6.32, 7.57, 7.95], "O96": [8.83, 6.16, 9.56], "O97": [11.71, 8.67, 2.54], "O98": [3.4, 3.55, 11.76], "O99": [4.47, 8.76, 0.38], "O100": [9.95, 9.49, 10.46], "O101": [0.57, 10.22, 11.31], "O102": [11.13, 7.52, 11.95], "O103": [4.73, -1.43, 11.38], "O104": [9.4, 1.2, 6.42], "In105": [10.48, 9.98, 0.78]}}, "gap_in_hse06_ev": 4.92, "gap_in_r2scan_ev": 3.86, "levels": [{"charges": "+1/0", "above_valence_edge_in_hse06_ev": 0.47, "below_conduction_edge_in_hse06_ev": 4.45, "above_valence_edge_in_r2scan_ev": -0.1, "notes_on_hse06": ["Here the spin changes on the atoms beside the In, and hardly on the In itself."]}, {"charges": "0/−1", "above_valence_edge_in_hse06_ev": 3.72, "below_conduction_edge_in_hse06_ev": 1.2, "above_valence_edge_in_r2scan_ev": 2.95}, {"charges": "−1/−2", "above_valence_edge_in_hse06_ev": 2.94, "below_conduction_edge_in_hse06_ev": 1.98, "above_valence_edge_in_r2scan_ev": 2.19}, {"charges": "0/−2", "above_valence_edge_in_hse06_ev": 3.33, "below_conduction_edge_in_hse06_ev": 1.59, "above_valence_edge_in_r2scan_ev": 2.57}], "vertical_levels": [{"from_charge": "+1", "to_charge": "0", "above_valence_edge_in_hse06_ev": 1.95, "below_conduction_edge_in_hse06_ev": 2.97}, {"from_charge": "−1", "to_charge": "0", "above_valence_edge_in_hse06_ev": 1.93, "below_conduction_edge_in_hse06_ev": 2.99}, {"from_charge": "−1", "to_charge": "−2", "above_valence_edge_in_hse06_ev": 4.31, "below_conduction_edge_in_hse06_ev": 0.62}, {"from_charge": "−2", "to_charge": "−1", "above_valence_edge_in_hse06_ev": 1.23, "below_conduction_edge_in_hse06_ev": 3.69}], "u_by_charge_in_hse06_ev": {"−1": -0.78}, "states_in_hse06": [{"charge": "+1", "unpaired_electrons": 1, "carriers": "on or beside the defect", "lowest_of_the_charges_tried_at_fermi_levels": "below 0.47 eV", "correction_included_in_hse06_ev": -0.03, "bonds_of_the_added_In": "O at 2.06, O at 2.08, O at 2.11, O at 2.14, O at 2.43 Å", "atoms_with_most_spin": [{"atom": "O100", "spin": 0.68, "from_the_added_atom_angstrom": 2.4, "bonds": "In at 2.43, La at 2.52, La at 2.61, La at 2.74, La at 2.86 Å"}, {"atom": "O85", "spin": 0.26, "from_the_added_atom_angstrom": 4.2, "bonds": "La at 2.42, La at 2.42, La at 2.42, La at 2.44 Å"}], "other_minima": [{"uncorrected_energy_over_this_in_hse06_ev": -0.33, "unpaired_electrons": 1, "carriers": "some trapped elsewhere in the film"}, {"uncorrected_energy_over_this_in_hse06_ev": 0.09, "unpaired_electrons": 1}], "unpaired_electrons_tried_in_either_method": [1], "starts": {"HSE06": 4, "r²SCAN": 13}, "largest_force_ev_per_angstrom": 0.034, "relaxed_positions_of_atoms_that_moved_over_0.15_angstrom": {"La3": [2.34, 11.23, 9.54], "La6": [10.0, 11.93, 10.33], "La11": [8.4, 8.85, 8.5], "La14": [6.21, 7.73, 5.5], "La30": [8.23, 10.06, 3.61], "La32": [11.97, 0.83, 1.21], "La34": [11.41, 6.6, 1.74], "La39": [-0.25, 10.73, 6.7], "O43": [10.05, 0.95, 12.67], "O49": [8.3, 8.52, 5.63], "O51": [4.89, 6.1, 10.07], "O52": [11.07, 11.36, 2.2], "O56": [0.9, 8.92, 5.54], "O57": [8.64, 9.33, 1.32], "O62": [0.56, 0.33, 8.86], "O65": [0.05, 1.67, 3.1], "O72": [10.47, 7.95, 7.9], "O76": [9.8, 10.99, 8.16], "O77": [3.15, 2.01, 2.78], "O79": [2.33, 11.05, 1.89], "O81": [1.08, 6.33, 8.72], "O83": [6.12, 8.85, 3.01], "O85": [7.28, 8.6, 10.65], "O89": [9.63, 5.59, 0.67], "O90": [2.91, 8.35, 2.82], "O96": [8.76, 6.01, 9.67], "O97": [11.86, 8.22, 3.34], "O100": [9.67, 9.12, 10.67], "O101": [-0.15, 10.66, 11.14], "O102": [11.88, 8.14, 12.36], "In105": [10.45, 10.1, 0.63]}}, {"charge": "0", "unpaired_electrons": 0, "lowest_of_the_charges_tried_at_fermi_levels": "above 0.47 eV and below 3.33 eV", "bonds_of_the_added_In": "O at 2.06, O at 2.11, O at 2.13, O at 2.22, O at 2.24 Å", "other_minima": [{"uncorrected_energy_over_this_in_hse06_ev": 0.19, "unpaired_electrons": 0}], "unpaired_electrons_tried_in_either_method": [0], "starts": {"HSE06": 3, "r²SCAN": 13}, "largest_force_ev_per_angstrom": 0.018, "relaxed_positions_of_atoms_that_moved_over_0.15_angstrom": {"La14": [6.22, 7.78, 5.5], "La26": [12.65, 10.36, 3.61], "La30": [8.23, 10.06, 3.53], "La40": [4.71, 4.38, 4.65], "O48": [10.12, 10.66, 5.04], "O49": [8.31, 8.47, 5.29], "O51": [4.86, 6.11, 9.98], "O52": [11.03, 11.32, 2.16], "O56": [0.89, 8.91, 5.52], "O57": [8.64, 9.29, 1.26], "O62": [0.53, 0.35, 8.92], "O64": [12.34, -0.22, 5.4], "O65": [0.04, 1.67, 3.13], "O77": [3.15, 2.02, 2.77], "O79": [2.29, 11.11, 1.89], "O81": [1.08, 6.28, 8.69], "O83": [6.09, 8.9, 2.91], "O86": [1.99, 6.04, 12.69], "O89": [9.63, 5.59, 0.66], "O95": [6.5, 7.62, 7.85], "O97": [11.84, 8.19, 3.36], "O100": [9.94, 9.23, 10.64], "O101": [0.1, 10.71, 11.17], "O102": [11.94, 8.12, 12.42], "In105": [10.46, 10.08, 0.53]}}, {"charge": "−1", "unpaired_electrons": 1, "carriers": "on or beside the defect", "correction_included_in_hse06_ev": 0.11, "bonds_of_the_added_In": "O at 2.09, O at 2.11, O at 2.18, O at 2.47 Å", "atoms_with_most_spin": [{"atom": "In105", "spin": 0.43}, {"atom": "O57", "spin": 0.14, "from_the_added_atom_angstrom": 2.2, "bonds": "In at 2.18, La at 2.44, La at 2.52, La at 2.73 Å"}, {"atom": "O101", "spin": 0.12, "from_the_added_atom_angstrom": 2.5, "bonds": "La at 2.44, In at 2.47, La at 2.50, La at 2.70, La at 2.72 Å"}], "other_minima": [{"uncorrected_energy_over_this_in_hse06_ev": 0.2, "unpaired_electrons": 1}], "unpaired_electrons_tried_in_either_method": [1], "starts": {"HSE06": 2, "r²SCAN": 15}, "largest_force_ev_per_angstrom": 0.038, "relaxed_positions_of_atoms_that_moved_over_0.15_angstrom": {"La1": [8.27, 11.6, 6.5], "La3": [2.2, 11.21, 9.56], "La10": [10.28, 7.69, 5.36], "La11": [8.37, 8.77, 8.61], "La13": [8.56, 6.73, 11.76], "La14": [6.2, 7.81, 5.58], "La17": [1.77, 6.72, 4.09], "La19": [7.91, 2.93, 6.03], "La20": [12.22, 8.45, 10.26], "La26": [12.58, 10.33, 3.65], "La27": [10.08, 3.21, 11.55], "La30": [8.15, 10.12, 3.52], "La33": [2.05, 3.89, 1.64], "La34": [11.41, 6.7, 1.77], "La35": [10.53, 5.67, 8.57], "La37": [1.67, 4.52, 7.07], "La39": [-0.2, 10.78, 6.69], "La40": [4.69, 4.41, 4.74], "La41": [2.24, 8.88, 0.65], "O42": [6.61, 15.42, 3.68], "O48": [10.18, 10.69, 4.96], "O49": [8.16, 8.88, 5.54], "O52": [11.11, 11.5, 2.21], "O54": [0.91, 9.57, 8.33], "O56": [0.97, 9.0, 5.57], "O57": [8.62, 9.17, 1.32], "O59": [9.7, 3.96, 7.08], "O62": [0.35, 0.1, 8.73], "O63": [3.05, 6.09, 5.97], "O64": [12.36, -0.19, 5.37], "O65": [0.04, 1.75, 3.12], "O66": [6.59, 5.86, 0.9], "O71": [9.71, 6.04, 3.84], "O72": [9.18, 7.02, 7.39], "O74": [6.25, 6.06, 3.98], "O76": [9.81, 10.7, 8.18], "O77": [3.14, 2.01, 2.72], "O79": [2.37, 11.07, 1.87], "O81": [1.08, 6.36, 8.76], "O83": [6.09, 8.86, 3.09], "O84": [3.48, 5.35, 2.94], "O86": [1.88, 6.02, 12.65], "O89": [9.65, 5.56, 0.82], "O96": [8.67, 5.09, 10.11], "O97": [11.78, 8.16, 3.51], "O99": [4.6, 8.69, 0.41], "O100": [10.09, 7.63, 10.04], "O101": [0.21, 10.76, 11.01], "O102": [12.06, 8.43, 12.69], "O104": [9.44, 1.03, 6.48], "In105": [10.38, 10.27, 0.66]}}, {"charge": "−2", "unpaired_electrons": 0, "carriers": "on or beside the defect", "lowest_of_the_charges_tried_at_fermi_levels": "above 3.33 eV", "correction_included_in_hse06_ev": 0.3, "bonds_of_the_added_In": "O at 2.14, O at 2.16, O at 2.34, La at 3.74 Å", "other_minima": [{"uncorrected_energy_over_this_in_hse06_ev": 0.12, "unpaired_electrons": 0}, {"uncorrected_energy_over_this_in_hse06_ev": 0.52, "unpaired_electrons": 0}], "unpaired_electrons_tried_in_either_method": [0, 2], "starts": {"HSE06": 3, "r²SCAN": 30}, "largest_force_ev_per_angstrom": 0.031, "relaxed_positions_of_atoms_that_moved_over_0.15_angstrom": {"La1": [8.28, 11.55, 6.43], "La3": [2.19, 11.2, 9.57], "La10": [10.24, 7.67, 5.33], "La11": [8.37, 8.76, 8.59], "La13": [8.5, 6.72, 11.8], "La19": [7.91, 2.91, 6.01], "La20": [12.2, 8.44, 10.33], "La23": [6.57, 10.22, 0.26], "La26": [12.55, 10.28, 3.65], "La27": [10.11, 3.21, 11.53], "La28": [5.23, 7.09, 2.03], "La30": [7.91, 9.96, 3.43], "La33": [2.11, 3.94, 1.61], "La34": [11.44, 6.67, 1.75], "La35": [10.53, 5.66, 8.57], "La36": [7.74, 1.06, 1.26], "La39": [-0.21, 10.75, 6.68], "La40": [4.71, 4.4, 4.65], "La41": [2.27, 8.92, 0.64], "O44": [6.07, 2.93, 9.61], "O45": [8.03, 11.72, 11.16], "O48": [10.21, 10.62, 4.95], "O49": [8.09, 8.81, 5.44], "O54": [0.87, 9.56, 8.37], "O56": [0.95, 8.97, 5.59], "O57": [7.61, 8.51, 1.45], "O59": [9.71, 3.94, 7.05], "O62": [0.31, 0.08, 8.77], "O63": [3.1, 6.1, 5.96], "O64": [12.38, -0.2, 5.38], "O65": [0.02, 1.8, 3.15], "O66": [6.56, 5.69, 0.85], "O70": [11.81, 3.67, 9.51], "O71": [9.74, 5.99, 3.81], "O72": [9.19, 7.02, 7.37], "O74": [6.33, 5.99, 3.96], "O76": [9.8, 10.68, 8.15], "O77": [3.14, 2.0, 2.68], "O79": [2.39, 11.1, 1.84], "O81": [1.07, 6.36, 8.76], "O83": [5.85, 8.76, 3.5], "O86": [1.84, 5.94, 12.59], "O89": [9.67, 5.55, 0.79], "O91": [9.62, 1.63, 9.82], "O96": [8.65, 5.04, 10.07], "O97": [11.75, 8.11, 3.52], "O100": [10.09, 7.61, 10.04], "O101": [0.15, 10.71, 11.05], "O102": [12.12, 8.47, 12.77], "O104": [9.44, 1.0, 6.47], "In105": [10.42, 10.4, 0.7]}}], "notes_on_the_results": {"caution": ["This cell began to crystallise in the search, at one charge or more, by the strength of its Bragg reflections. So its levels and bonds needn't be an amorphous film's, and its searched states are given no formation energy."]}}